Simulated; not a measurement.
{"formula": "Sr2Mg3Pd4", "space_group": "Cmce", "property": "relaxed structure and formation energy", "method": {"name": "r²SCAN", "program": "dft", "known_error": "On alloys and other crystals with few anions or none in our tests, it missed measured formation enthalpies by 0.05 eV per atom and volumes by 1.5% on average. Its competing phases and elements may have used any of our builds. Put on one zero, their energies agreed within 0.13 meV per atom in nine of ten, but about one magnetic run in fifty ended in another state."}, "notes": ["A learned potential took the relaxation's first steps, and DFT finished it. No distortion of lower symmetry was looked for, except any that an order of spins or orbitals brings, so the crystal may be unstable against one.", "The hull is built from a list of measured and predicted phases of these elements, in the same method. Most of those were relaxed by a learned potential and then loosely by DFT, which in a few left the potential's cell as it was.", "In our tests the cohesive energies of 22 transition metals missed by 0.4 eV per atom on average, and a compound carries its elements' errors in proportion.", "The states at the Fermi level are averaged over about 0.1 eV.", "A label such as Mg1 counts that element's sites, in the structure's order.", "The formation energy is relative to fcc Sr (ferromagnetic in r²SCAN, unlike the real metal; the moments lower that metal by about 8 meV per Sr atom), hcp Mg and fcc Pd (ferromagnetic in r²SCAN, unlike the real metal; the moments lower that metal by about 10 meV per Pd atom).", "Our list of phases has no other structure of this formula, so none was compared."], "values": {"formation_energy_eV_per_atom": -0.574, "energy_above_hull_meV_per_atom": 63, "cohesive_energy_eV_per_atom": 3.37, "band_gap_eV": 0.0, "states_at_fermi_level_per_eV_per_atom": 0.33, "unenhanced_sommerfeld_coefficient_mJ_per_K2_per_mol_of_atoms": 0.78, "density_g_per_cm3": 5.9, "volume_Å3_per_atom": 21.07, "magnetic_order": "none", "dimensions_of_bonding": 3, "is_polar": false, "nearest_neighbours_Å": {"Mg–Pd": 2.67, "Sr–Pd": 3.02}, "neighbours": {"Sr": "8 Pd at 3.02 to 3.81 Å, 7 Mg at 3.39 to 3.61 Å and 3 Sr (1 at 3.70 and 2 at 3.91 Å)", "Mg1": "6 Pd (4 at 2.67 and 2 at 2.84 Å) and 6 Sr (4 at 3.54 and 2 at 3.59 Å) [icosahedron]", "Mg2": "5 Pd (1 at 2.67, 2 at 2.70 and 2 at 2.86 Å), 2 Mg at 3.01 Å and 4 Sr (2 at 3.39 and 2 at 3.61 Å)", "Pd1": "3 Mg at 2.67 Å, 4 Pd (2 at 3.01 and 2 at 3.04 Å) and 4 Sr (2 at 3.02 and 2 at 3.46 Å)", "Pd2": "5 Mg (2 at 2.70, 1 at 2.84 and 2 at 2.86 Å), 2 Pd at 3.04 Å and 3 Sr (1 at 3.22 and 2 at 3.25 Å)"}, "lowest_mixture_of_other_formulas": [{"formula": "MgPd", "space_group": "Pm-3m", "share_of_atoms": 0.556, "formation_energy_eV_per_atom": -0.717, "structure_is_from": "the Materials Project"}, {"formula": "Sr3Pd2", "space_group": "R-3", "share_of_atoms": 0.278, "formation_energy_eV_per_atom": -0.538, "structure_is_by_analogy": true}, {"formula": "SrMgPd", "space_group": "Pnma", "share_of_atoms": 0.167, "formation_energy_eV_per_atom": -0.537, "structure_is_by_analogy": true}], "energy_above_that_mixture_meV_per_atom": 63}, "structure": {"cell": {"a": 6.029, "b": 16.591, "c": 7.585}, "sites": [["Sr", "8f", 0, 0.1044, 0.4145], ["Mg", "4a", 0, 0, 0], ["Mg", "8e", 0.25, 0.2712, 0.25], ["Pd", "8e", 0.25, 0.4323, 0.25], ["Pd", "8f", 0, 0.1707, 0.016]], "relaxed_in": "r²SCAN", "before_relaxation": {"source": "a calculated one from the Alexandria database", "space_group": "Cmce", "cell": {"a": 6.073, "b": 16.62, "c": 7.672}, "sites": [["Sr", "8f", 0, 0.1044, 0.4132], ["Mg", "4a", 0, 0, 0], ["Mg", "8e", 0.25, 0.2713, 0.25], ["Pd", "8e", 0.25, 0.4332, 0.25], ["Pd", "8f", 0, 0.1718, 0.018]]}}, "notes_on_the_results": {"notes": ["No lower state came from starting with parallel spins."]}, "run_times": {"relaxation_and_ground_state": ["The learned potential PET-MAD, first guess at the structure, which DFT may not use (18 atoms): 14 s on 4 vCPUs (AMD EPYC).", "r²SCAN single point, 2 runs (18 atoms): 25 s (24 k-points, spin-polarised) and 25 s (96 k-points, light settings) on 4 vCPUs (Intel Xeon).", "r²SCAN single point, 3 runs (18 atoms): from 16 s (96 k-points, spin-polarised, light settings) to 19 s (240 k-points) on 16 vCPUs (Intel Xeon), summing to 54 s.", "r²SCAN relaxation (18 atoms, 120 k-points, 5 steps): 32 s on 16 vCPUs (Intel Xeon).", "r²SCAN single point with band energies (18 atoms, 144 k-points, bands at 116 k-points): 53 s on 16 vCPUs (Intel Xeon).", "Together these used 41 vCPU-minutes."]}}